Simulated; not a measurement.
{"title": "A matched pair for the selective deposition of HfO₂: HfCl₄, with benzaldehyde as the inhibitor, on W(110) and on SiO₂", "precursor": "HfCl₄ [hafnium tetrachloride]", "inhibitor": "benzaldehyde", "co-reactant": "H₂O [water]", "series": ["Selective deposition: HfCl₄ [hafnium tetrachloride], after each inhibitor, on two surfaces. The first is bare W(110), and the second is amorphous SiO₂ with 4.1 OH per nm²"], "method": "Plane-wave PAW DFT, on periodic slabs. Learned potentials quenched any glass and proposed the poses and paths, and r²SCAN+rVV10 refined the lowest, so it gives the structures, bond lengths and charges. The other functionals' energies are single points on those structures, with hybrids only where the slab has a gap. A lower pose or path may exist, and only a few sorts of first reaction were searched. On a layer those were up to three sorts at what is left of the surface, and one attack on the inhibitor.", "known_errors": "Such calculations failed our test of whether they predict a measured selectivity. A kinetic rule, which we fixed beforehand, turned their energies into a call of growth on one surface, on the other, or with no selectivity. It was right for 22 of 50 published cases (44%), where always saying “no selectivity” is right for 25. Of the 25 selective cases it got 6 and had 3 backwards, and it called 9 of the other 25 selective. Where all the functionals agreed it was right for 19 of 38. On 24 further cases it got 11, as does that same guess. This tests the slabs, the energies and that rule together, and says nothing of any one energy's accuracy. The simpler comparisons of rates that are given here weren't tested themselves, and neither they nor the methods' agreement should be read as a forecast of whether or where a film grows. Each surface is one small, ideal patch, which is taken to stay as it is. A rate is that of the most reactive site that was found, however scarce, so a face with few such sites can seem as reactive as one with many. Steps, grain boundaries, dirt, later reactions, the precursor's decomposition in the gas and the growth of nuclei are left out, so a ratio of first steps' rates isn't a film's selectivity. This method's transition states missed our check against measurements: r²SCAN+rVV10 put 18 of 19, mostly of small molecules on silicon and metals, lower against the gas than experiments do, and was off by 0.38 eV on average (76% of their mean size, or 3.7 decades in a rate at 250 °C), and rev-vdW-DF2 by 0.30 eV (59%). A second check judged r²SCAN+rVV10's mean errors by pass marks that we fixed beforehand. Its measurements are mostly of small molecules, and its desorptions mostly of weakly bound ones, near 200 K. The 55 free-energy barriers to desorption from metals were 22% off, mostly too high, which passes, but is no better than guessing one value for all (rev-vdW-DF2 was 30% off, mostly too low, and misses). Without Au and Ag r²SCAN+rVV10's error is 32%, which would miss. The 31 on bare oxides and graphite were 18% off, which passes (rev-vdW-DF2 was 29% off, and misses). The 20 prefactors of desorption were 1.5 decades off, mostly too high, which only just passes, but is no better than guessing one value for all. The 16 free-energy barriers to a first reaction on metals were 26% off, mostly too low, which misses (rev-vdW-DF2 was 26% off, mostly too low, and misses). The 14 free-energy barriers to a layer's decomposition on metals were 51% off, mostly too high, which misses, and is no better than guessing one value for all (rev-vdW-DF2 was 50% off, and misses). The worst was four times too high, in a perfect layer that left its fragments no free site, and 3 more layers gave no value. The 10 chances that a precursor reacts at a collision were 4.2 decades off, too high in 8, which misses, and is no better than guessing one value for all (rev-vdW-DF2 was 4.0 decades off, too high in 8, and misses). About half of those references are our estimates from the dose that saturates a face, whereas the calculation is for its best site. The 12 chances that H₂ or CH₄ reacts at a collision with a metal were 1.6 decades off, too high in 12, which passes (rev-vdW-DF2 was 1.0 decades off, too high in 10, and passes). The 43 full layers' densities were 27% off, which misses. On metals the outcome was right for 42 of 43 molecules that react on heating, and 18 of 27 that leave whole, which misses. Another 5 of its slowest cases hadn't ended. No rate was checked for a precursor of Mo, Ru or Hf, on a native oxide, or for any precursor on a layer. The SiO₂ slab isn't in its lowest form. The values here count from the slab as it was prepared, unless they say otherwise.", "definitions": "Energies are electronic ones, in eV, with no zero-point term. A binding energy, a top and a reaction energy count from the surface and the molecule apart, and are negative where they lie lower. A reaction's top is its highest saddle, or what stands in for one, and its products may lie higher still. Its barrier is that top above the whole molecule's bound state, as it's given. No barrier was searched between that state and the gas or a path's start, so the desorption barrier is taken as the binding's size. A reaction's values are those of the site where its path was followed, and its product may lie lower at another. A table of the fastest reaction's rates takes each method's own fastest at each temperature. But on a layer each reaction's way in from the gas was followed too, and gives the top where it's the harder step. A layer's loss counts from the intact layer, with any co-reactant apart. It's that of one of the better-held molecules, so a weaker one may go sooner, and the last ones later. A method that has no value for it is given r²SCAN+rVV10's in the fates. Those and the uptakes are a freshly dosed layer's, before any co-reactant. A star marks what is bound to the surface, and ·H a molecule or ligand that has taken up a hydrogen.", "rates": {"about": "Rates are by transition-state theory, from each named method's energies on r²SCAN+rVV10's structures, with a value for each temperature. The spread is the range of the methods' logarithms. rev-vdW-DF2 and optB88-vdW are close kin, so their agreement shows little. Gases are ideal, with their translation, rigid rotation, symmetry number and spin. Calculated vibrations are r²SCAN+rVV10's harmonic ones, of the whole molecule and of the surface's light atoms that it engages. A small imaginary one counts as real, and any under 50 cm⁻¹ is raised to that. Vibrations from the clean face are r²SCAN+rVV10's harmonic ones for the same sort of state without the inhibitor, so they leave out any entropy that crowding takes. Estimated vibrations come from a rule of ours, which turns a gas's rigid motions into soft vibrations and is fitted to calculated ones, so their prefactors are only typical ones. On 919 calculated states, most of them outside that fit, it misses the free energy's thermal part by 12% on average (about 13-fold in a rate at 280 °C), and by far more with bulky ligands, so it's shifted to match a like calculated state where there is one. Every site is taken to cover 0.2 nm², to match the calculated one, to ignore its neighbours and to trap each molecule that strikes it while it's empty. Desorption follows from that by detailed balance. “At once” marks a constant over kT/h, about 10¹³ s⁻¹, where this theory fails and no spread is given. A reaction's rate is how fast an unreacted site is converted for good, if that were its only reaction. A product can fall back until its by-product leaves, or until a further step uses it up, which is assumed to take a second. Only the time that a site spends unreacted is counted, so a rate can exceed that step's. A reaction with no barrier, whose product lies below the bound molecule, is taken straight from the gas, with no wait as that molecule, so its rate is an upper limit. A layer's group that leaves as a molecule counts as lost only once it's in the gas. An H atom that splits off an arriving molecule on a metal is assumed not to return. The rate includes the wait for a molecule, so it can't exceed the collisions, and methods that all reach that limit may still differ on the barrier. Tunnelling, other conformers and a weakly bound molecule's free gliding are left out, so the spread isn't the whole error. These are single steps on an ideal face, and not rates of growth.", "celsius": [150, 250, 350], "pressures_Pa": {"precursor": 10, "inhibitor": 100, "co-reactant": 100}}, "surfaces": {"W(110)": {"is": "bare W(110)", "work_function_eV": {"r²SCAN+rVV10": 4.99}}, "SiO₂": {"is": "amorphous SiO₂ with 4.1 OH per nm²", "note": "This is one patch of 1.5 nm² of one glass, whose sites differ from each other and from other patches'. It has strained small rings, and hollows about 5 Å deep.", "slab's_band_edges_from_the_vacuum_eV": {"r²SCAN+rVV10": {"highest_filled": -8.15, "lowest_empty": -1.93}, "HSE06-D3(BJ)": {"highest_filled": -9.09, "lowest_empty": -1.75}}}}, "precursor_on_the_clean_surfaces": {"W(110)": {"cell": "1.13 nm², 64 atoms before the gas, 3×3 k-points and 510 eV", "whole_molecule": {"held_by": "4 bonds between its Hf and the face's W and 3 bonds between its Cl and the face's W", "shortest_distances_Å": {"its Hf to the face's W": 2.76, "its Cl to the face's W": 2.51}, "its_most_stretched_bond": "Hf–Cl, by 10%", "bader_charge_of_the_bound_molecule_e": -0.65, "binding_energy_eV": {"r²SCAN+rVV10": -3.09, "rev-vdW-DF2": -2.74, "optB88-vdW": -2.7, "spread": "0.39 eV (13%)"}, "vibrations": "calculated", "desorption": {"log10_prefactor_per_second_at_250_C": 17.4, "log10_rate_constant_per_second": {"r²SCAN+rVV10": [-18.1, -11.3, -6.7], "rev-vdW-DF2": [-14.0, -8.0, -3.9], "optB88-vdW": [-13.5, -7.6, -3.6], "spread": [4.6, 3.7, 3.1]}}}, "fastest_reaction_by_r²SCAN+rVV10_at_250_C": {"equation": "HfCl₄ → HfCl₃* + Cl*", "doubts": ["Some of these results are doubtful; see the notes after them."], "sort": "scission of its Hf–Cl bond", "lengths_at_its_top_Å": {"Hf–Cl, parting": 3.27}, "bader_charge_of_the_gas's_atoms_at_its_end_e": -1.16, "barrier_eV": {"r²SCAN+rVV10": 0.07, "rev-vdW-DF2": 0.12, "optB88-vdW": 0.26, "spread": "0.19 eV"}, "top_eV": {"r²SCAN+rVV10": -3.02, "rev-vdW-DF2": -2.62, "optB88-vdW": -2.44, "spread": "0.58 eV (19%)"}, "reaction_energy_eV": {"rev-vdW-DF2": -2.66, "optB88-vdW": -2.48}, "vibrations": "calculated", "log10_prefactor_per_second_at_250_C": 12.2, "notes_on_the_results": {"doubts": ["By r²SCAN+rVV10 at 250 °C its product mostly falls back, so its rate rests on the assumed further step, and would be higher if that is quicker, as when its parts move apart on the metal or one of them desorbs."]}}, "log10_rate_of_the_fastest_reaction_per_site_per_second": {"r²SCAN+rVV10": [-0.8, -0.7, -0.6], "rev-vdW-DF2": [-1.3, -1.1, -1.0], "optB88-vdW": [-3.1, -2.6, -2.2], "spread": [2.3, 1.9, 1.6]}}, "SiO₂": {"cell": "1.45 nm², 101 atoms before the gas, 1×1 k-points and 540 eV", "whole_molecule": {"held_by": "2 bonds between its Hf and the face's O and 2 hydrogen bonds between its Cl and the face's H", "shortest_distances_Å": {"its Hf to the face's O": 2.32, "its Cl to the face's H": 2.36}, "its_most_stretched_bond": "Hf–Cl, by 6%", "bader_charge_of_the_bound_molecule_e": -0.04, "binding_energy_eV": {"r²SCAN+rVV10": -1.32, "rev-vdW-DF2": -1.03, "optB88-vdW": -1.28, "HSE06-D3(BJ)": -1.36, "ωB97M-V": -1.44, "spread": "0.41 eV (31%)"}, "vibrations": "calculated", "desorption": {"log10_prefactor_per_second_at_250_C": 17.4, "log10_rate_constant_per_second": {"r²SCAN+rVV10": [3.0, 5.7, 7.6], "rev-vdW-DF2": [6.4, 8.5, 9.9], "optB88-vdW": [3.5, 6.2, 8.0], "HSE06-D3(BJ)": [2.5, 5.4, 7.3], "ωB97M-V": [1.6, 4.6, 6.7], "spread": [4.8, 3.9, 3.2]}}}, "fastest_reaction_by_r²SCAN+rVV10_at_250_C": {"equation": "O–H* + HfCl₄ → O–HfCl₃* + HCl", "sort": "exchange of its Cl with the face's O–H", "lengths_at_its_top_Å": {"O–H, parting": 1.39, "H–Cl, forming": 1.43, "Hf–O, forming": 2.1}, "barrier_eV": {"r²SCAN+rVV10": 0.59, "rev-vdW-DF2": 0.57, "optB88-vdW": 0.59, "HSE06-D3(BJ)": 0.63, "ωB97M-V": 0.72, "spread": "0.15 eV (25%)"}, "top_eV": {"r²SCAN+rVV10": -0.73, "rev-vdW-DF2": -0.47, "optB88-vdW": -0.69, "HSE06-D3(BJ)": -0.73, "ωB97M-V": -0.72, "spread": "0.26 eV (36%)"}, "reaction_energy_with_the_by_product_in_the_gas_eV": {"r²SCAN+rVV10": -0.56, "rev-vdW-DF2": -0.43, "optB88-vdW": -0.59, "HSE06-D3(BJ)": -0.66, "ωB97M-V": -0.67, "spread": "0.24 eV (43%)"}, "desorption_barrier_of_the_by_product_eV": {"r²SCAN+rVV10": 0.5, "rev-vdW-DF2": 0.4, "optB88-vdW": 0.49, "HSE06-D3(BJ)": 0.43, "ωB97M-V": 0.49, "spread": "0.10 eV (20%)"}, "vibrations": "calculated", "log10_prefactor_per_second_at_250_C": 12.5}, "log10_rate_of_the_fastest_reaction_per_site_per_second": {"r²SCAN+rVV10": [4.2, 4.1, 4.0], "rev-vdW-DF2": [4.1, 3.7, 3.1], "optB88-vdW": [4.2, 4.1, 4.0], "HSE06-D3(BJ)": [4.2, 4.1, 4.0], "ωB97M-V": [4.1, 4.1, 4.0], "spread": [0.1, 0.4, 0.9]}}}, "inhibitor_on_the_clean_surfaces": {"W(110)": {"cell": "1.13 nm², 64 atoms before the gas, 3×3 k-points and 540 eV", "whole_molecule": {"held_by": "1 bond between its O and the face's W and 12 bonds between its C and the face's W", "shortest_distances_Å": {"its O to the face's W": 1.97, "its C to the face's W": 2.17}, "its_most_stretched_bond": "O–C, by 14%", "bader_charge_of_the_bound_molecule_e": -1.85, "binding_energy_eV": {"r²SCAN+rVV10": -4.88, "rev-vdW-DF2": -4.23, "optB88-vdW": -3.87, "spread": "1.01 eV (21%)"}, "vibrations": "calculated", "desorption": {"log10_prefactor_per_second_at_250_C": 20.0, "log10_rate_constant_per_second": {"r²SCAN+rVV10": [-38.7, -27.5, -19.9], "rev-vdW-DF2": [-31.0, -21.2, -14.6], "optB88-vdW": [-26.7, -17.8, -11.7], "spread": [12.0, 9.7, 8.2]}}}, "fastest_reaction_by_r²SCAN+rVV10_at_250_C": {"equation": "benzaldehyde → C₇H₅O* + H*, by C–H scission", "doubts": ["Some of these results are doubtful; see the notes after them."], "sort": "scission of one of its C–H bonds", "lengths_at_its_top_Å": {"C–H, parting": 1.7}, "bader_charge_of_the_gas's_atoms_at_its_end_e": -2.62, "barrier_eV": {"r²SCAN+rVV10": 0.68, "rev-vdW-DF2": 0.62, "optB88-vdW": 0.66, "spread": "0.06 eV (9%)"}, "top_eV": {"r²SCAN+rVV10": -4.19, "rev-vdW-DF2": -3.61, "optB88-vdW": -3.21, "spread": "0.98 eV (23%)"}, "reaction_energy_eV": {"r²SCAN+rVV10": -5.31, "rev-vdW-DF2": -4.61, "optB88-vdW": -4.22, "spread": "1.09 eV (21%)"}, "vibrations": "calculated", "log10_prefactor_per_second_at_250_C": 13.2, "notes_on_the_results": {"doubts": ["By r²SCAN+rVV10 at 250 °C its H could return within a second, so its rate holds only if that H is carried off.", "A path with a saddle 0.32 eV lower was passed over, for its poorer product or its other stages.", "Its reaction energy is that of a lower form of the product, to which no way was calculated."]}}, "log10_rate_of_the_fastest_reaction_per_site_per_second": {"r²SCAN+rVV10": [5.4, 5.3, 5.3], "rev-vdW-DF2": [5.4, 5.3, 5.3], "optB88-vdW": [5.4, 5.3, 5.3], "spread": [0.0, 0.0, 0.0]}}, "SiO₂": {"cell": "1.45 nm², 101 atoms before the gas, 1×1 k-points and 540 eV", "whole_molecule": {"held_by": "2 hydrogen bonds between its O and the face's H", "shortest_distances_Å": {"its O to the face's H": 1.7}, "bader_charge_of_the_bound_molecule_e": 0.08, "binding_energy_eV": {"r²SCAN+rVV10": -1.34, "rev-vdW-DF2": -1.26, "optB88-vdW": -1.52, "HSE06-D3(BJ)": -1.42, "ωB97M-V": -1.31, "spread": "0.26 eV (19%)"}, "vibrations": "calculated", "desorption": {"log10_prefactor_per_second_at_250_C": 18.5, "log10_rate_constant_per_second": {"r²SCAN+rVV10": [3.9, 6.7, 8.6], "rev-vdW-DF2": [4.7, 7.4, 9.2], "optB88-vdW": [1.6, 4.9, 7.1], "HSE06-D3(BJ)": [2.9, 5.9, 7.9], "ωB97M-V": [4.1, 6.9, 8.8], "spread": [3.1, 2.5, 2.1]}}}, "fastest_reaction_by_r²SCAN+rVV10_at_250_C": {"equation": "O–H* + benzaldehyde → O–(benzaldehyde·H)*", "doubts": ["Some of these results are doubtful; see the notes after them."], "sort": "addition of the face's O–H across its C=O bond", "lengths_at_its_top_Å": {"O–H, parting": 2.07, "H–O, forming": 0.98, "C–O, forming": 2.31}, "bader_charge_of_the_gas's_atoms_at_its_end_e": 0.05, "barrier_eV": {"r²SCAN+rVV10": 1.45, "rev-vdW-DF2": 1.34, "optB88-vdW": 1.35, "HSE06-D3(BJ)": 1.52, "ωB97M-V": 1.54, "spread": "0.20 eV (14%)"}, "top_eV": {"r²SCAN+rVV10": 0.11, "rev-vdW-DF2": 0.07, "optB88-vdW": -0.18, "HSE06-D3(BJ)": 0.1, "ωB97M-V": 0.23, "spread": "0.41 eV (373%)"}, "reaction_energy_eV": {"r²SCAN+rVV10": -0.96, "rev-vdW-DF2": -0.83, "optB88-vdW": -1.01, "HSE06-D3(BJ)": -1.09, "ωB97M-V": -1.03, "spread": "0.26 eV (27%)"}, "vibrations": "calculated", "log10_prefactor_per_second_at_250_C": 12.9, "notes_on_the_results": {"doubts": ["By r²SCAN+rVV10 at 250 °C its product mostly falls back, so its rate rests on the assumed further step, and would be higher if that is quicker.", "Its reaction energy is that of a lower form of the product, to which no way was calculated."]}}, "log10_rate_of_the_fastest_reaction_per_site_per_second": {"r²SCAN+rVV10": [-6.2, -6.5, -7.2], "rev-vdW-DF2": [-6.9, -7.7, -7.7], "optB88-vdW": [-7.7, -6.6, -6.4], "HSE06-D3(BJ)": [-5.9, -5.3, -6.6], "ωB97M-V": [-5.9, -5.8, -7.1], "spread": [1.8, 2.4, 1.3]}, "other_reactions": [{"equation": "benzaldehyde → C₇H₆O*, with new covalent bonds", "r²SCAN+rVV10": {"reaction_energy_eV": -1.39}}]}}, "inhibitor_layers": {"W(110)": {"form": "a layer of C₇H₅O from benzaldehyde, held by O–W and C–W bonds (benzaldehyde → C₇H₅O* + ½ H₂)", "molecules_in_the_cell": 3, "molecules_per_nm2": 2.0, "height_Å": 2.9, "bonds_to_the_face": {"O–W": {"for_each_molecule": 1.7, "mean_Å": 2.11}, "C–W": {"for_each_molecule": 10.7, "mean_Å": 2.39}}, "share_of_the_face_hidden_from_above": 0.83, "widest_opening_from_above_Å": 1.9, "widest_opening_with_one_missing_Å": 6.6, "energy_of_adding_the_first_eV": {"r²SCAN+rVV10": -4.11, "rev-vdW-DF2": -3.63, "optB88-vdW": -3.33, "spread": "0.78 eV (19%)"}, "loss_by_H₂O": {"equation": "C₇H₅O* + H₂O → benzaldehyde + OH*", "doubts": ["Some of these results are doubtful; see the notes after them."], "top_eV": {"r²SCAN+rVV10": -0.05, "rev-vdW-DF2": 0.04, "optB88-vdW": 0.06, "spread": "0.11 eV"}, "note": "In r²SCAN+rVV10 its top is crossed far faster than this, and the rate is set by the escape of what leaves.", "reaction_energy_with_the_by_product_adsorbed_eV": {"r²SCAN+rVV10": -1.51, "rev-vdW-DF2": -1.25, "optB88-vdW": -1.24, "spread": "0.27 eV (18%)"}, "reaction_energy_with_the_by_product_in_the_gas_eV": {"r²SCAN+rVV10": 3.34, "rev-vdW-DF2": 3.07, "optB88-vdW": 2.79, "spread": "0.55 eV (16%)"}, "the_same_with_the_product_settled_to_a_lower_form_which_the_rates_do_not_use_eV": {"r²SCAN+rVV10": 3.01, "rev-vdW-DF2": 2.75, "optB88-vdW": 2.49, "spread": "0.52 eV (17%)"}, "vibrations": "calculated", "notes_on_the_results": {"doubts": ["This is of H₂O's binding. The face has rearranged under the bound molecule, in that 1 of its W–C bonds parted. The binding includes that, and no barrier to it was searched for.", "The layer is crowded, in that its weakest molecule gains 0.3 eV less than a lone one in r²SCAN+rVV10. Any one molecule's loss can relieve that, so a fast loss may only thin the layer."]}}}, "SiO₂": {"form": "a layer of C₇H₇O from benzaldehyde, held by C–O bonds, in place of some of the face's H (benzaldehyde + H* → C₇H₇O*)", "molecules_in_the_cell": 5, "molecules_per_nm2": 3.4, "height_Å": 5.0, "bonds_to_the_face": {"C–O": {"for_each_molecule": 1.0, "mean_Å": 1.44}}, "hydrogen_bonds": {"its O–H to the face's O": {"for_each_molecule": 0.4, "mean_Å": 1.98}}, "share_of_the_face_hidden_from_above": 0.85, "widest_opening_from_above_Å": 2.9, "widest_opening_with_one_missing_Å": 3.8, "face's_protons_left_in_the_cell": {"O–H": 1}, "energy_of_adding_the_first_eV": {"r²SCAN+rVV10": -0.96, "rev-vdW-DF2": -0.82, "optB88-vdW": -1.01, "HSE06-D3(BJ)": -1.09, "ωB97M-V": -1.03, "spread": "0.27 eV (28%)"}, "notes_on_the_results": {"doubts": ["By r²SCAN+rVV10 this form wouldn't be taken up in 100 s at 100 Pa and then stay for a second, between 100 and 300 °C, so the layer may not form."]}}}, "precursor_on_a_full_layer": {"W(110)": {"cell": "1.48 nm², with 123 atoms in the slab and its layer, 2×2 k-points and a cutoff of 540 eV", "doubts": ["Some of these results are doubtful; see the notes after them."], "not_searched": ["No further reaction was searched, since in the learned potential the precursor reacts freely with the face itself."], "whole_molecule": {"held_by": "bonding of its Hf to an inhibitor's O and bonding of its Cl to the face's W", "shortest_distances_Å": {"its Cl to the face's W": 2.64, "its Hf to an inhibitor's O": 2.03}, "height_of_its_Hf_above_the_undisturbed_layer's_highest_heavy_atom_Å": 1.5, "bader_charge_of_the_bound_molecule_e": -0.09, "binding_energy_eV": {"r²SCAN+rVV10": -1.62, "rev-vdW-DF2": -1.23, "optB88-vdW": -1.3, "spread": "0.39 eV (24%)"}, "vibrations": "estimated", "desorption": {"log10_prefactor_per_second_at_250_C": 18.3, "log10_rate_constant_per_second": {"r²SCAN+rVV10": [-0.2, 3.3, 5.7], "rev-vdW-DF2": [4.4, 7.1, 8.9], "optB88-vdW": [3.5, 6.4, 8.3], "spread": [4.6, 3.8, 3.2]}}}, "fastest_reaction_by_r²SCAN+rVV10_at_250_C": {"equation": "HfCl₄ → its products* (Hf–Cl parted)", "doubts": ["Some of these results are doubtful; see the notes after them."], "sort": "the reaction of a pose as DFT relaxed it", "reaction_energy_eV": {"r²SCAN+rVV10": -1.8, "rev-vdW-DF2": -1.41, "optB88-vdW": -1.46, "spread": "0.39 eV (22%)"}, "vibrations": "estimated", "notes_on_the_results": {"doubts": ["No barrier was found on the path to its product. By r²SCAN+rVV10 at 250 °C its product mostly falls back, so its rate rests on the assumed further step, and would be higher if that is quicker.", "That nothing hinders its way from the gas is the learned potential's finding alone."]}}, "log10_rate_of_the_fastest_reaction_per_site_per_second": {"r²SCAN+rVV10": [4.2, 2.6, 0.0], "rev-vdW-DF2": [1.8, -1.2, -3.2], "optB88-vdW": [2.4, -0.7, -2.8], "spread": [2.4, 3.8, 3.2]}, "notes_on_the_results": {"doubts": ["The search moved inhibitors by up to 2.4 Å across the face, and the energies include that. No barrier to those moves was calculated, so the layer may block more than this shows."]}}, "SiO₂": "It wasn't calculated, since this layer isn't shown to stay at any of these temperatures, by any of the methods."}, "precursor_on_a_layer_with_one_molecule_missing": {"W(110)": {"cell": "1.48 nm², with 110 atoms in the slab and its layer, 2×2 k-points and a cutoff of 540 eV", "not_searched": ["No further reaction was searched, since in the learned potential the precursor reacts freely with the face itself."], "whole_molecule": {"held_by": "bonding of its Hf to the face's W and bonding of its Cl to the face's W", "shortest_distances_Å": {"its Cl to the face's W": 2.55, "its Hf to the face's W": 2.7}, "height_of_its_Hf_above_the_undisturbed_layer's_highest_heavy_atom_Å": 0.1, "bader_charge_of_the_bound_molecule_e": -0.76, "binding_energy_eV": {"r²SCAN+rVV10": -2.98, "rev-vdW-DF2": -2.63, "optB88-vdW": -2.64, "spread": "0.35 eV (12%)"}, "vibrations": "estimated", "desorption": {"log10_prefactor_per_second_at_250_C": 18.3, "log10_rate_constant_per_second": {"r²SCAN+rVV10": [-16.5, -9.8, -5.3], "rev-vdW-DF2": [-12.3, -6.4, -2.5], "optB88-vdW": [-12.4, -6.5, -2.5], "spread": [4.2, 3.4, 2.8]}}}, "fastest_reaction_by_r²SCAN+rVV10_at_250_C": {"equation": "HfCl₄ → its products* (Hf–Cl parted)", "doubts": ["Some of these results are doubtful; see the notes after them."], "sort": "the reaction of a pose as DFT relaxed it", "reaction_energy_eV": {"r²SCAN+rVV10": -3.69, "rev-vdW-DF2": -3.29, "optB88-vdW": -3.23, "spread": "0.46 eV (12%)"}, "vibrations": "estimated", "notes_on_the_results": {"doubts": ["No barrier was found on the path to its product, so its rate is an upper limit.", "That nothing hinders its way from the gas is the learned potential's finding alone."]}}, "log10_rate_of_the_fastest_reaction_per_site_per_second": {"r²SCAN+rVV10": [4.2, 4.1, 4.1], "rev-vdW-DF2": [4.2, 4.1, 4.1], "optB88-vdW": [4.2, 4.1, 4.1], "spread": [0.0, 0.0, 0.0]}, "other_reactions": [{"equation": "HfCl₄ → HfCl₃* + Cl*", "r²SCAN+rVV10": {"reaction_energy_eV": -3.03}, "notes_on_the_results": {"doubts": ["At 250 °C its product mostly falls back."]}}]}, "SiO₂": "It wasn't calculated, since this layer isn't shown to stay at any of these temperatures, by any of the methods."}, "comparison": {"about": "These are calculated steps on ideal slabs, and no forecast of whether or where a film grows, even where the methods agree. A rule that we built on such steps called 22 of 50 published cases of selective deposition rightly (44%), where always saying “no selectivity” gets 25. What follows comes from the same states as the rates above. The precursor's uptake is how often an empty site gains it for at least a second. Where the bound molecule stays that long, every collision is assumed to count, less any that a calculated saddle before that state turns back. Otherwise it's the collisions times the chance of its likeliest reaction that leaves its central atom there. It has a range where a product can fall back or carry that atom off, or where the whole molecule, if it ignored its neighbours, would fill most sites but leaves within a second, as the further step that uses that state up takes a second or no time. Where r²SCAN+rVV10 has a by-product leave within that second, its calculated exit is the further step, and gives no range. By our own criterion the inhibitor stays where a lone molecule takes the layer's form within 100 s at 100 Pa, and then can't return to the gas within a second. A form that loses an H to a metal, or an acidic one to a bare metallic nitride's N or a metal's adsorbed O (whose hop to the metal is assumed), stays instead unless it's over 0.2 eV uphill in free energy, with that H adsorbed or gone as H₂ at 0.1 Pa, and always where we lack the H's energy. The layer is then taken to be complete, unless heat removes one of its molecules, or takes one over the top of a scission on a metal (other than a β hydrogen's), within a second, which may only thin it, and the precursor then has no rate. Nor has it where a form that wouldn't last crosses such a top, or loses one of two fragments other than H, sooner than it returns to the gas. Otherwise, where no form stays the surface is taken to be clean, though a few molecules may still break there, and where only another form does, whose layer wasn't calculated, the precursor has no rate. A layer is full by our own cut-off on what a further molecule gains, and a missing molecule's site is as it was before the inhibitor came. Further bonds, cross-links and reactions of a molecule's leftover ligands are left out, and only a few sorts of loss were searched. A form that has given off a by-product is assumed not to return, though on a hydroxylated oxide it might, by taking a neighbouring OH's proton.", "the_inhibitor's_fate": {"W(110)": {"note": "These leave out its decomposition, which has no calculated rate.", "r²SCAN+rVV10": ["stays unless it decomposes", "stays unless it decomposes", "stays unless it decomposes"], "rev-vdW-DF2": ["stays unless it decomposes", "stays unless it decomposes", "stays unless it decomposes"], "optB88-vdW": ["stays unless it decomposes", "stays unless it decomposes", "stays unless it decomposes"]}, "SiO₂": {"r²SCAN+rVV10": ["doesn't stay", "doesn't stay", "doesn't stay"], "rev-vdW-DF2": ["doesn't stay", "doesn't stay", "doesn't stay"], "optB88-vdW": ["doesn't stay", "doesn't stay", "doesn't stay"], "HSE06-D3(BJ)": ["reacts too slowly to stay", "doesn't stay", "doesn't stay"], "ωB97M-V": ["reacts too slowly to stay", "doesn't stay", "doesn't stay"]}}, "log10_of_the_precursor's_uptake_on_W(110)_over_that_on_SiO₂": {"without the inhibitor": {"r²SCAN+rVV10": [0.0, 0.0, 0.0], "rev-vdW-DF2": [0.1, 0.4, 1.0], "optB88-vdW": [0.0, 0.0, 0.1], "spread": [0.1, 0.4, 1.0]}}, "at_250_C": {"the inhibitor": "By r²SCAN+rVV10, on W(110) the inhibitor stays unless it decomposes, and on SiO₂ it doesn't stay. On W(110) one more molecule would still lower the free energy, by about 0.8 eV, so a real layer may be denser, and may block better. On W(110) no rate is given for the layer's loss by heat.", "without the inhibitor": "By r²SCAN+rVV10, on W(110) the precursor binds by 3.1 eV and stays, and is assumed to be taken up at every collision, which is an upper limit, as any barrier on its way in is left out. On SiO₂ the precursor is taken up by reacting (O–H* + HfCl₄ → O–HfCl₃* + HCl), at about 10^4 s⁻¹. Its calculated uptake is within tenfold on the two by all 3 methods. It's over 1 s⁻¹ on both by all 3 methods."}}}